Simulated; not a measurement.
{"formula": "Sc3Al3C2O5", "space_group": "P6_3/mmc", "property": "effective masses", "method": {"name": "r²SCAN without spin–orbit coupling or phonons, as the bare bands' conductivity masses, averaged over each edge's carriers at 300 K", "program": "The DFT code and BoltzTraP2 26.3.1"}, "notes": ["A carrier's mass is the harmonic mean over directions.", "The distance to the next band is the least at one k-point, among the states within 0.1 eV of the edge.", "Values are capped at 50 mₑ. A heavier mass is only rough, and the interpolation's noise can make it far too light."], "caution": "Some of these results are doubtful; see the notes after them.", "values": {"electron_mass_mₑ": 0.56, "electron_masses_by_direction_mₑ": {"in the ab plane": 0.39, "along c": 5.8}, "electron_density_of_states_mass_mₑ": 1.9, "effective_density_of_conduction_states_at_300_K_per_cm3": 6.7e+19, "conduction_bottom_at": "M", "distance_to_the_next_conduction_band_eV": 0.0, "hole_mass_mₑ": 0.58, "hole_masses_by_direction_mₑ": {"in the ab plane": 0.39, "along c": "over 50"}, "hole_density_of_states_mass_mₑ": 1.6, "effective_density_of_valence_states_at_300_K_per_cm3": 5.2e+19, "valence_top_at": "Γ", "distance_to_the_next_valence_band_eV": 0.0}, "structure": {"cell": {"a": 3.253, "c": 31.527}, "sites": [["Sc", "2a", 0, 0, 0], ["Sc", "4f", "1/3", "2/3", 0.1596], ["Al", "2b", 0, 0, 0.25], ["Al", "4f", "1/3", "2/3", 0.5692], ["C", "4f", "1/3", "2/3", 0.0464], ["O", "2c", "1/3", "2/3", 0.25], ["O", "4e", 0, 0, 0.1912], ["O", "4f", "1/3", "2/3", 0.6277]], "relaxed_in": "r²SCAN", "starting_structure": "a calculated one from the Materials Project"}, "ground_state": {"method": "r²SCAN", "program": "dft", "energy_above_hull_meV_per_atom": 20, "magnetic_order": "none"}, "notes_on_the_results": {"notes": ["Holes, whose edge lies at Γ: 0.39 mₑ in the ab plane and over 62000 along c, with a harmonic mean of 0.58. Their density-of-states mass, with all bands and valleys, is 1.62 mₑ. Four bands meet at the edge.", "The gap of these bands, 0.64 eV, is well under HSE06's with spin–orbit coupling, 1.19, so their edges may be other states than the real ones, or have other shapes.", "The remaining notes are on the crystal's structure and ground state.", "At its size, the gap in r²SCAN is typically 20 to 40% too narrow, by our tests, and can be under half the real one."], "on_the_method": {"known_error": "These bands' gap is far from HSE06's, which our tests don't cover, and a light band's mass can then be off by a factor of two or more."}}, "run_times": {"this_property": ["r²SCAN single point with band energies, 5 runs (26 atoms, 100 k-points): from 9 s (bands at 42 k-points) to 59 s (bands at 320 k-points) on 16 vCPUs, summing to 1.7 min.", "r²SCAN single point with band energies (26 atoms, 100 k-points, bands at 1 k-point): 10 s on 4 vCPUs (AMD EPYC).", "BoltzTraP2, band interpolation and Boltzmann transport (26 atoms, 8 bands, 149 irreducible k-points): 5 s on 4 vCPUs (Intel Xeon).", "Together these used 29 vCPU-minutes."]}}